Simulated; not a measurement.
{"formula": "C", "space_group": "Fd-3m", "property": "point defect", "of": {"defect": "Zn on C's site"}, "method": {"name": "r²SCAN supercell at one k-point, searched from several starting structures in PBEsol, corrected for its size, and set against HSE06's band edges, with the energies of the states that are stable or nearly so from a larger supercell of 280 atoms", "program": "VASP 6.6.1, with our DFT code for the band edges and the permittivity, and pydefect 0.10.1 for the correction", "known_error": "This sort of defect wasn't checked systematically, but donors' levels deeper than 0.1 eV were 0.4 eV from measured ones on average, and anion vacancies' 0.6 eV; formation energies were 0.5 eV off for Schottky and Frenkel pairs, nearly all in halides, and a like calculation of neutral oxygen vacancies was 0.8 eV off; those tests had no larger supercell."}, "notes": ["The remaining notes are on the crystal's structure and ground state.", "A real form can lie above another if it is made at high pressure or temperature. DFT can also misrank two forms, as r²SCAN puts rutile above anatase, and hcp Co above bcc.", "The gap in r²SCAN is typically 20 to 30% too narrow, by our tests."], "caution": "Some of these results are doubtful; see the notes after them.", "values": {"host_band_gap_eV": 5.3, "stable_charges": null, "transition_levels": [{"charges": "+1/0", "above_valence_band_eV": null, "below_conduction_band_eV": null}, {"charges": "0/-1", "above_valence_band_eV": null, "below_conduction_band_eV": null}, {"charges": "-1/-2", "above_valence_band_eV": 3.22, "below_conduction_band_eV": 2.08}], "formation_energy_with_fermi_level_at_valence_band_top_eV": {"+1": null, "0": null, "-1": 12.04, "-2": 15.27}, "formation_energy_with_fermi_level_in_mid_gap_eV": 9.39, "growth_for_these_energies": {"favours_the_defect": "most", "chemical_potentials_from_elements_at_0_K_eV": {"Zn": 0.0, "C": 0.0}, "in_equilibrium_with": ["the phases into which the crystal would decompose, in its place", "elemental C", "elemental Zn"]}, "unpaired_electrons": {"+1": null, "0": 2, "-1": 1, "-2": 0}}, "structure": {"origin_choice": 2, "cell": {"a": 3.56}, "sites": [["C", "8a", 0.125, 0.125, 0.125]], "relaxed_in": "r²SCAN", "starting_structure": "a measured one from the Crystallography Open Database"}, "ground_state": {"method": "r²SCAN", "program": "our DFT code", "energy_above_hull_meV_per_atom": 113, "magnetic_order": "none"}, "notes_on_the_results": {"notes": ["Charges from +4 to −2 were calculated, in a supercell of 128 atoms whose images lie 10.1 Å apart. There, at one mean-value k-point, away from Γ, VASP relaxed 21 defect structures with PBEsol, and then, with r²SCAN, the best at each charge that the defect held. A relaxation stops, often at its first step in the second functional, once it is predicted to gain under 4 meV more in the first or 8 meV in the second, and that gain is counted. One that runs out of steps may have up to 50 meV left. The size correction (after Kumagai and Oba) uses a static permittivity of 5.8.", "Aligned by the mean electrostatic potential, HSE06's valence-band top lies 0.60 eV below r²SCAN's, and its conduction-band bottom 0.38 eV above r²SCAN's, whose gap is 4.32 eV with the supercell's settings. Unless it is said below, a deep level stays put while those edges move, so its depth changes by that edge's shift.", "With r²SCAN, VASP also relaxed the states that are stable or nearly so in a larger supercell, of 280 atoms whose images lie 12.8 Å apart, and corrected them likewise. That changed their energies by −0.19 eV at +1, +0.04 eV at 0, −0.12 eV at −1 and −0.41 eV at −2. The results include those changes, while the structures, the relaxation that follows a capture and the energy of any state that wasn't run there are the first cell's. Counting from the valence-band top, the first cell alone gave (+1/0) at 0.92 eV; (0/−1) at 2.27 eV; (−1/−2) at 3.52 eV. Not all of that is settled. A still larger cell might move (+1/0), (0/−1), (−1/−2) and the formation energy by up to as much again, either way.", "Not every state passed its checks in the larger supercell: at a charge of +2, a carrier that was held in the first cell didn't stay localised there. So that cell gives no settled energy at a charge of +2. Any figure for that charge is only rough, and takes its change from the nearest states that passed, as −0.19 eV at +2.", "At a charge of −2, it has 4 C at 1.78 Å, where C had 4 C at 1.54 Å. At a charge of −1, with one unpaired electron and 65% of the atoms' spin on two C and one Zn, it has 4 C at 1.77 to 1.81 Å, where C had 4 C at 1.54 Å. At a charge of 0, with two unpaired electrons and 54% of the atoms' spin on one Zn and two C, it has 4 C at 1.78 to 1.82 Å, where C had 4 C at 1.54 Å. At a charge of +1, with three unpaired electrons and 66% of the atoms' spin on one Zn and four C, it has 4 C at 1.81 Å, where C had 4 C at 1.54 Å.", "These energies put the crystal 113 meV per atom above its competing phases of other formulas, so it is taken as level with them, which narrows the chemical potentials' range or fixes them.", "The following capture's numbers are only for information, and aren't settled, since the energy of one of its two charges isn't. At a charge of 0 the defect can capture an electron from the conduction-band bottom, which frees 3.20 eV. The atoms then move, by 0.4 amu^½ Å in mass-weighted distance, and give 0.13 eV to phonons, so the emission peaks at 3.07 eV. By the forces that set off that motion, the phonons' mean energy is 125 meV. That makes the band 0.30 eV wide at half its height in the cold, and 0.30 eV at 300 K. The classical barrier to capture and the Huang–Rhys factor are too sensitive to the small forces that were left on the initial structure to be given. Any error in HSE06's gap passes into these energies. Stiff modes rule the phonons' mean energy, so a Huang–Rhys factor made from it would be a lower bound. In our tests in GaN, this method's emission peaks were 0.15 to 0.9 eV too low.", "The spin isn't settled, since in the first supercell, with one unpaired electron the charge of +1 lies only about 0.11 eV higher than with three.", "This method gives each carrier all of its band edge's move from r²SCAN to HSE06, or none of it, though a carrier may really take a part. Carriers that several atoms near the defect share, or that spread widely only in the larger supercell, are given none, which may leave the calculated state too low at a charge of +4, +3, +2, +1, 0 and −1. So the energy at a charge of +4, +3, +2, +1 or 0 turns on that, and isn't settled. That leaves the list of stable charges and the levels (+1/0) and (0/−1) unsettled.", "These numbers aren't settled, and are only for information. The charges that came out stable are +1, 0, −1 and −2. With the Fermi level at the valence-band top, the formation energy came out at 11.96 eV at a charge of +4, 10.02 eV at +3, 8.79 eV at +2, 8.78 eV at +1 and 9.94 eV at 0. Counted from the valence-band top, the runs put the level (+1/0) at 1.16 eV and the level (0/−1) at 2.11 eV.", "No growth is in equilibrium with so unstable a crystal. Its own atoms' chemical potentials are on average 0.11 eV higher than those that are used, and one element's may be many times that, which would shift the formation energies, but not the levels. The supercell's shape and volume were held, and the strain around this Zn reaches its images, so the formation energies may be too high or too low.", "The size correction reaches 1.6 eV in the first supercell, so the energy at a charge of −2 is less sure. Each charge's spin was chosen at a k-point that splits degenerate levels, and in PBEsol unless another came close there, so a higher one may be the true one. Only the nearest neighbours are listed, so longer bonds may be left out. HSE06 often makes so wide a gap too narrow, by a few tenths of an eV or, in the widest, by over 2 eV, so levels may lie further from one edge or both than is given, and one just inside the true gap may be missed. The edges' error also passes into the formation energies of charged states, and of those with a shallow or localised carrier.", "The functionals HSE06 and DD-RSH-CAM agree that this defect can turn positive (a donor level) or negative (an acceptor level), and that it is stable at a charge of +1, 0, −1 and −2. A level counts here however deep it is, and needn't dope the crystal. Further charges may be stable in each. The defect has no settled list of charges in r²SCAN. Of the levels that can be compared, (−1/−2) differs most: r²SCAN, HSE06 and DD-RSH-CAM put it 61%, 58% and 58% of the way up their gaps, and differ by 3% of the gap. Levels that aren't settled in r²SCAN are left out of this comparison, and the functionals may differ more on those. These results aren't independent: each hybrid starts from r²SCAN's structures and spins and tries no other charge, and r²SCAN takes HSE06's band edges.", "The remaining notes are on the crystal's structure and ground state.", "Another structure of this formula, a measured one (COD 1200018) in space group R-3m, whose strongest bonds, judged by their lengths, form layers, lies 113 meV per atom below the crystal."]}, "run_times": {"this_property": ["Our DFT code, r²SCAN single point (2 atoms, 9×9×9 k-mesh): 3 s on 4 vCPUs (AMD EPYC).", "Our DFT code, HSE06 single point with band energies (2 atoms, 432 k-points, bands at 2 k-points): 3 s on 16 vCPUs (Intel Xeon).", "Our DFT code, r²SCAN single point with band energies (2 atoms, 12×12×12 k-mesh, bands at 4 k-points): 2 s on 4 vCPUs (AMD EPYC).", "Our DFT code, r²SCAN DFPT Γ-point phonons, permittivity and Born charges with their ground state (2 atoms, 9×9×9 k-mesh, further k-points of its own for the field's response): 4 s on 4 vCPUs (AMD EPYC).", "pydefect, finite-size charge corrections, 31 runs: 1 to 3 s each on 4 vCPUs (AMD EPYC), summing to 69 s.", "Its runs, timed or not, include those on the perfect crystal, and any on an element, but not those behind its hull of competing phases."]}}